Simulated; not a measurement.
{"formula": "Ti2ZnN", "space_group": "P6_3/mmc", "property": "lattice thermal conductivity", "of": {"temperature_K": 600}, "method": {"name": "the phonons' Boltzmann equation with three-phonon, four-phonon and isotope scattering but none by electrons, and wave-like tunnelling between branches, on forces from r²SCAN", "program": "The DFT code, phono3py 4.13 and FourPhonon 1.3, with our own scripts for the force constants", "known_error": "In our test on six metals, against the lattice's part in published calculations that have the electrons' scattering, three came within 15% and three were about 2 to 4 times too high, and four carbides and nitrides that we checked for their high values were 4 to 9 times too high."}, "notes": ["The crystal is taken as perfectly ordered, and any mixing of its elements on one kind of site, as in a solid solution, would usually lower the conductivity, and greatly if their masses differ widely.", "The conductivity is a mean over directions, for the perfect lattice as it is at 0 K, whether or not that survives to this temperature.", "The force constants were fitted to the forces in 78 randomly displaced supercells, without the long-range forces of Born charges, which need a gap.", "In r²SCAN the crystal has no gap, or one of under 0.1 eV. Heat that electrons carry, which is most of a good metal's, is left out, and so is their scattering of phonons. In our test, InAs, InSb and black phosphorus, whose calculated gaps are under 0.1 eV, came within 13% of their measured conductivities. Cu, TiC and θ-TaN came within 15% of the lattice's part in published calculations that have that scattering, but W was 4 times as high. Al was about 2 to 3.5 times as high as published even without it.", "The strongest bonds set the cubic forces' share, which says little of a loosely held atom.", "The carriers' medians are weighted by the heat that each mode carries, and that of the free path needn't be the product of the other two. These medians follow whichever modes still carry the heat, so more scattering can raise them.", "Branches are counted from the lowest at each wavevector.", "The phonons' mesh has 1,445 wavevectors, and a listed mode's share of the heat is that of all its equivalent wavevectors together. The modes nearest Γ also stand for the longer waves that the mesh misses, so their shares, and those of the lowest frequencies, depend on the mesh. The four-phonon rates are sampled at random, so the lifetime and share of a mode that is scattered mostly that way can be far off.", "Tunnelling between branches is in the conductivity, and is left out of the shares of the heat and of the medians. Tunnelling isn't calculated again for any figure in grains, with one isotope or without four-phonon scattering.", "The grains' walls are taken to scatter every phonon.", "The heat capacity and the diffusivity too are the vibrations' alone.", "The supercells' electrons are smeared by 0.2 eV, which weakens any anomaly that comes from the Fermi surface.", "Wavevectors q are in the reciprocal axes of the conventional cell."], "caution": "Some of these results are doubtful; see the notes after them.", "structure": {"cell": {"a": 3.005, "c": 13.302}, "sites": [["Ti", "4f", "1/3", "2/3", 0.5846], ["Zn", "2c", "1/3", "2/3", 0.25], ["N", "2a", 0, 0, 0]], "relaxed_in": "r²SCAN", "starting_structure": "a calculated one from the Open Quantum Materials Database"}, "values": {"conductivity_W_per_m_K": 4.4, "conductivity_by_axis_W_per_m_K": {"a": 4.8, "b": 4.8, "c": 3.6}, "isotopically_pure_conductivity_W_per_m_K": 4.4, "conductivity_in_100_nm_grains_W_per_m_K": 3.3, "lattice_thermal_diffusivity_mm2_per_s": 1.5, "isochoric_heat_capacity_MJ_per_m3_K": 3.01, "heat_carriers": {"median_free_path_nm": 9.1, "median_speed_km_per_s": 3.7, "median_lifetime_ps": 2.4, "percent_of_heat_capacity_that_carries_half_the_heat": 1.3}, "frequency_below_which_heat_is_carried_cm-1": {"50%": 108, "90%": 233}, "percent_of_heat_by_frequency_cm-1": {"0 to 50": 25, "50 to 100": 23, "100 to 150": 14, "150 to 200": 13, "200 to 250": 19, "250 to 300": 5, "over 300": 1}, "percent_of_heat_by_branch": {"1": 15, "2": 14, "3": 15, "4": 2, "5": 8, "6": 5, "7 to 24": 41}, "modes_that_carry_the_most_heat": [{"branch": 3, "at": "q = (0, 0, 1/5)", "equivalent_wavevectors": 2, "frequency_cm-1": 34, "speed_km_per_s": 6.8, "lifetime_ps": 77, "percent_of_heat": 6.0}, {"branch": 3, "at": "q = (1/17, 0, 0)", "equivalent_wavevectors": 6, "frequency_cm-1": 53, "speed_km_per_s": 6.3, "lifetime_ps": 14, "percent_of_heat": 4.3}, {"branch": 1, "at": "q = (1/17, 0, 1/5)", "equivalent_wavevectors": 12, "frequency_cm-1": 37, "speed_km_per_s": 3.8, "lifetime_ps": 23, "percent_of_heat": 4.2}, {"branch": 1, "at": "q = (1/17, 0, 0)", "equivalent_wavevectors": 6, "frequency_cm-1": 31, "speed_km_per_s": 4.1, "lifetime_ps": 31, "percent_of_heat": 4.2}, {"branch": 2, "at": "q = (1/17, 0, 0)", "equivalent_wavevectors": 6, "frequency_cm-1": 34, "speed_km_per_s": 4.2, "lifetime_ps": 27, "percent_of_heat": 3.8}, {"branch": 2, "at": "q = (1/17, 0, 1/5)", "equivalent_wavevectors": 12, "frequency_cm-1": 39, "speed_km_per_s": 4.2, "lifetime_ps": 16, "percent_of_heat": 3.5}, {"branch": 3, "at": "q = (1/17, 0, 1/5)", "equivalent_wavevectors": 12, "frequency_cm-1": 62, "speed_km_per_s": 6.4, "lifetime_ps": 5.4, "percent_of_heat": 2.8}, {"branch": 2, "at": "q = (0, 0, 1/5)", "equivalent_wavevectors": 2, "frequency_cm-1": 20, "speed_km_per_s": 4.0, "lifetime_ps": 57, "percent_of_heat": 1.5}], "heat_capacity_weighted_anharmonic_linewidth_percent_of_frequency": 4.6, "that_linewidth_without_four_phonon_scattering_percent": 2.7, "cubic_forces_at_classical_thermal_displacements_percent_of_harmonic": 20, "four_phonon_percent_of_heat_carrying_phonons_scattering": 17, "tunnelling_percent_of_conductivity": 3}, "ground_state": {"method": "r²SCAN", "program": "dft", "energy_above_hull_meV_per_atom": 39, "magnetic_order": "none"}, "notes_on_the_results": {"notes": ["The conductivity would be 26% higher without four-phonon scattering, and unchanged in the relaxation-time approximation.", "Our own correction for the longest sound waves, which phono3py's mesh samples poorly, gives 11% of the conductivity.", "At 600 K its phonons are strongly damped. Heat then also shifts their frequencies, which is left out, and can change the value by a third or more.", "A separate calculation of its harmonic spectrum, by frozen waves, found no imaginary mode at its own wavevectors.", "The remaining notes are on the crystal's structure and ground state.", "The crystal lies 39 meV per atom above another structure of this formula, one from the Materials Project in space group Cmcm."]}, "run_times": {"this_property": ["Drawing of randomly displaced supercells: 1 s on 4 vCPUs (Intel Xeon).", "r²SCAN single point, 82 runs: from 10 s (24 atoms, 48 k-points) to 2.8 min (40 atoms, 105 k-points) on 16 vCPUs, summing to 40 min.", "phono3py and FourPhonon, phonon Boltzmann transport with three-phonon scattering and randomly sampled four-phonon processes, after a fit of force constants to given forces (8 atoms, 1,445 three-phonon q-points): 3.4 min on 16 vCPUs (AMD EPYC).", "Together these used 12 vCPU-hours."]}}